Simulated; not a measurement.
{"formula": "Hf4Ir7Ga6", "space_group": "Im-3m", "property": "relaxed structure and formation energy", "method": {"name": "r²SCAN", "program": "dft", "known_error": "On alloys and other crystals with few anions or none in our tests, it missed measured formation enthalpies by 0.05 eV per atom and volumes by 1.5% on average. Its competing phases and elements may have used any of our builds. Put on one zero, their energies agreed within 0.13 meV per atom in nine of ten, but about one magnetic run in fifty ended in another state."}, "notes": ["A learned potential took the relaxation's first steps, and DFT finished it. No distortion of lower symmetry was looked for, except any that an order of spins or orbitals brings, so the crystal may be unstable against one.", "The values with spin–orbit coupling rest on a further run, with no atom moved. All the others leave it out.", "The hull is built from a list of measured and predicted phases of these elements, in the same method. Most of those were relaxed by a learned potential and then loosely by DFT, which in a few left the potential's cell as it was.", "In our tests the cohesive energies of 22 transition metals missed by 0.4 eV per atom on average, and a compound carries its elements' errors in proportion.", "The states at the Fermi level are averaged over about 0.1 eV.", "A label such as Ir1 counts that element's sites, in the structure's order.", "The formation energy is relative to hcp Hf, fcc Ir and α-Ga.", "Our list of phases has no other structure of this formula, so none was compared."], "values": {"formation_energy_eV_per_atom": -0.781, "energy_above_hull_meV_per_atom": 48, "cohesive_energy_eV_per_atom": 6.21, "band_gap_eV": 0.0, "states_at_fermi_level_per_eV_per_atom": 0.74, "unenhanced_sommerfeld_coefficient_mJ_per_K2_per_mol_of_atoms": 1.74, "density_g_per_cm3": 15.22, "volume_Å3_per_atom": 15.9, "magnetic_order": "none", "formation_energy_with_spin_orbit_eV_per_atom": -0.779, "band_gap_with_spin_orbit_eV": 0.0, "states_at_fermi_level_with_spin_orbit_per_eV_per_atom": 0.65, "dimensions_of_bonding": 3, "is_polar": false, "nearest_neighbours_Å": {"Ir–Ga": 2.5, "Hf–Ir": 2.88}, "neighbours": {"Hf": "6 Ir at 2.88 Å and 6 Ga at 2.92 Å [distorted cuboctahedron]", "Ir1": "6 Ga at 2.50 Å [octahedron]", "Ir2": "4 Ga at 2.57 Å, 4 Ir at 2.88 Å and 4 Hf at 2.88 Å [cuboctahedron]", "Ga": "5 Ir (1 at 2.50 and 4 at 2.57 Å) and 4 Hf at 2.92 Å"}, "shortest_distances_of_other_pairs_Å": {"Ga–Ga": 3.15}, "lowest_mixture_of_other_formulas": [{"formula": "Ir2HfGa", "space_group": "I4/mmm", "share_of_atoms": 0.423, "formation_energy_eV_per_atom": -0.88, "structure_is_from": "OQMD"}, {"formula": "HfIrGa", "space_group": "P-62m", "share_of_atoms": 0.388, "formation_energy_eV_per_atom": -0.924, "structure_is_by_analogy": true}, {"formula": "Ir3Ga5", "space_group": "P-4n2", "share_of_atoms": 0.188, "formation_energy_eV_per_atom": -0.517, "structure_is_from": "the Materials Project"}], "energy_above_that_mixture_meV_per_atom": 48}, "structure": {"cell": {"a": 8.147}, "sites": [["Hf", "8c", 0.25, 0.25, 0.25], ["Ir", "2a", 0, 0, 0], ["Ir", "12d", 0.25, 0, 0.5], ["Ga", "12e", 0.3068, 0, 0]], "relaxed_in": "r²SCAN", "before_relaxation": {"source": "a calculated one from the Alexandria database", "space_group": "Im-3m", "cell": {"a": 8.205}, "sites": [["Hf", "8c", 0.25, 0.25, 0.25], ["Ir", "2a", 0, 0, 0], ["Ir", "12d", 0.25, 0, 0.5], ["Ga", "12e", 0.3064, 0, 0]]}}, "notes_on_the_results": {"notes": ["No lower state came from starting with parallel or opposed spins."]}, "run_times": {"relaxation_and_ground_state": ["The learned potential PET-MAD, first guess at the structure, which DFT may not use (17 atoms): 17 s on 4 vCPUs (Intel Xeon).", "r²SCAN single point, 9 runs (17 atoms): from 14 s (108 k-points, light settings) to 98 s (5×5×5 k-mesh, spin-polarised, light settings) on 4 vCPUs (Intel Xeon), summing to 5.4 min.", "r²SCAN single point, 3 runs (34 atoms, 54 k-points, spin-polarised, light settings): 11 to 21 s each on 16 vCPUs, summing to 44 s.", "r²SCAN relaxation (17 atoms, 6×6×6 k-mesh, 4 steps): 12 s on 16 vCPUs (Intel Xeon).", "r²SCAN single point with band energies (17 atoms, 6×6×6 k-mesh, bands at 50 k-points): 14 s on 16 vCPUs (Intel Xeon).", "r²SCAN single point with density of states (17 atoms, 4×4×4 k-mesh, 8×8×8 k-mesh for the density of states): 24 s on 4 vCPUs (Intel Xeon).", "r²SCAN+SOC single point with density of states (17 atoms, 4×4×4 k-mesh, 8×8×8 k-mesh for the density of states): 34 s on 16 vCPUs (Intel Xeon).", "Together these used 52 vCPU-minutes."]}}